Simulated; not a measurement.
{"formula": "Pd2Cu3Ag", "space_group": "P4/mmm", "property": "plasma frequency and Fermi velocity", "method": {"name": "r²SCAN", "program": "The DFT code and BoltzTraP2 26.3.1", "known_error": "In our tests on 28 metals, its plasma frequencies missed the measured ones by 13% in the median and were mostly too high, most of all in the magnets Fe and FeSn, at 1.7 and 2.6 times the measured."}, "notes": ["BoltzTraP2 interpolated the bands from 576 irreducible k-points. The sums over the Fermi surface are at 300 K, without spin–orbit coupling. The plasma frequency is Drude's, unscreened. All electrons are taken to have one mean free path λ, which isn't calculated. Correlations that make electrons heavier are left out."], "caution": "The crystal's structure or ground state is in some doubt; see the notes after the results.", "values": {"plasma_frequency_eV": 5.9, "rms_fermi_velocity_1e5_m_per_s": 9.03, "resistivity_times_mean_free_path_1e-16_ohm_m2": 13.2}, "structure": {"cell": {"a": 3.021, "c": 8.922}, "sites": [["Pd", "2g", 0, 0, 0.164], ["Cu", "1c", 0.5, 0.5, 0], ["Cu", "2h", 0.5, 0.5, 0.3239], ["Ag", "1b", 0, 0, 0.5]], "relaxed_in": "r²SCAN", "starting_structure": "a calculated one from the Alexandria database"}, "ground_state": {"method": "r²SCAN", "program": "dft", "energy_above_hull_meV_per_atom": 34, "magnetic_order": "none"}, "notes_on_the_results": {"notes": ["On their own k-mesh, these sums have 0.22 states per eV and atom at the Fermi level.", "The resistivity times λ is 12.9 × 10⁻¹⁶ Ω m² in the ab plane and 13.8 along c, with a harmonic mean of 13.2.", "The remaining notes are on the crystal's structure and ground state.", "The crystal's relaxation moved far from the starting structure."]}, "run_times": {"this_property": ["r²SCAN single point with band energies, 4 runs (6 atoms, 486 k-points): from 13 s (bands at 98 k-points) to 27 s (bands at 320 k-points) on 4 vCPUs (AMD EPYC), summing to 83 s.", "r²SCAN single point with band energies (6 atoms, 486 k-points, bands at 576 k-points): 9 s on 16 vCPUs (AMD EPYC).", "BoltzTraP2, band interpolation and Boltzmann transport, 3 runs (6 atoms): from 8 s (4 bands, 98 irreducible k-points) to 12 s (5 bands, 576 irreducible k-points) on 4 vCPUs (AMD EPYC), summing to 31 s.", "Together these used 10 vCPU-minutes."]}}